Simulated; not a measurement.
{"formula": "AgCu2PS4", "space_group": "I-42m", "property": "point defect", "of": {"defect": "interstitial H"}, "method": {"name": "DD-RSH-CAM supercell at one k-point, with the atoms held where r²SCAN left them after a search in PBEsol, and corrected for its size", "program": "VASP 6.6.1, with our DFT code for the band gap and the permittivities, and pydefect 0.10.1 for the correction", "known_error": "Hydrogen's levels were 0.13 eV from measured ones on average in eight semiconductors."}, "notes": ["Charges from +1 to −3 were calculated, in a supercell of 48 atoms whose images lie 10.0 Å apart. There, at one mean-value k-point, away from Γ, VASP relaxed 19 defect structures with PBEsol, and then, with r²SCAN, the best at each charge that the defect held. A relaxation stops, often at its first step in the second functional, once it is predicted to gain under 4 meV more in the first or 8 meV in the second, and that gain is counted. One that runs out of steps may have up to 50 meV left. The size correction (after Kumagai and Oba) uses a static permittivity of 9.8 to 10.0 by axis.", "Only its likeliest places were calculated, so a lower one may have been missed. Only the nearest neighbours are listed, so longer bonds may be left out.", "The remaining notes are on the crystal's structure and ground state.", "r²SCAN puts Cu's and Ag's filled d levels too high, so such a compound's gap is typically 0.6 to 1.1 eV too narrow, and can close."], "caution": "Some of these results are doubtful; see the notes after them.", "values": {"host_band_gap_eV": 2.94, "stable_charges": [1, -1], "transition_levels": [{"charges": "+1/-1", "above_valence_band_eV": 1.57, "below_conduction_band_eV": 1.37}]}, "structure": {"cell": {"a": 5.503, "c": 9.73}, "sites": [["Ag", "2a", 0, 0, 0], ["Cu", "4d", 0, 0.5, 0.25], ["P", "2b", 0, 0, 0.5], ["S", "8i", 0.2139, 0.2139, 0.3722]], "relaxed_in": "r²SCAN", "starting_structure": "a calculated one from the Alexandria database"}, "ground_state": {"method": "r²SCAN", "program": "our DFT code", "energy_above_hull_meV_per_atom": 0, "magnetic_order": "none"}, "notes_on_the_results": {"notes": ["VASP then ran DD-RSH-CAM on five of the defect's structures and on the perfect cell, with the atoms held. Those are the states that were stable in r²SCAN or might become so, and the hybrid hasn't tested any other charge. The valence-band top is the perfect cell's highest level, moved by r²SCAN's step from its k-point to the true top, and the gap of 2.9 eV is DD-RSH-CAM's by our DFT code. DD-RSH-CAM's share of exact exchange falls from 100% at short range to 12% at long range, which is the inverse of the crystal's electronic permittivity, and is half way between at 0.4 Å. In our tests DD-RSH-CAM gives Cu₂O its measured gap, but makes those of CuCl, CuBr and CuI 0.5 to 0.8 eV too wide.", "As the Fermi level rises through the gap, the defect's charge goes from +1 to −1. (+1/−1) lies 1.57 eV above the valence-band top and 1.37 eV below the conduction-band bottom. It takes more than one electron at once (negative U), and there the charge 0 lies 0.57 eV higher.", "Counting from the valence-band top, the study from r²SCAN's energies, in HSE06's gap of 2.5 eV, has (+1/−1) at 1.26 eV. That puts (+1/−1) 1.27 eV below HSE06's conduction-band bottom.", "At a charge of +1, it has 1 S at 1.38 Å, and one Ag atom has moved 0.8 Å away from it. At a charge of −1, it has 1 P at 1.41 Å.", "Another form of this crystal is 2 meV per atom lower, so this one may be unstable to a distortion that this supercell can't hold."]}, "run_times": {"this_property": ["Our DFT code, r²SCAN DFPT permittivity and Born charges with their ground state (8 atoms, 5×5×5 k-mesh, further k-points of its own for the field's response): 19 s on 16 vCPUs (AMD EPYC).", "Our DFT code, RPA@r²SCAN dielectric matrix at one q-point with its ground state (8 atoms, 4 k-points, 1,323 empty bands, 150 eV screening cutoff): 22 s on 16 vCPUs (Intel Xeon).", "Our DFT code, DD-RSH-CAM single point (8 atoms, 75 k-points): 24 s on 16 vCPUs (Intel Xeon).", "Our DFT code, DD-RSH-CAM's screened stand-in single point with band energies (8 atoms, 75 k-points, bands at 3 k-points): 63 s on 16 vCPUs (Intel Xeon).", "Our DFT code, r²SCAN single point (8 atoms, 75 k-points): 4 s on 4 vCPUs (AMD EPYC).", "Our DFT code, HSE06 single point with band energies (8 atoms, 75 k-points, bands at 3 k-points): 39 s on 16 vCPUs (AMD EPYC).", "Our DFT code, r²SCAN single point with band energies (8 atoms, 147 k-points, bands at 4 k-points): 10 s on 4 vCPUs (AMD EPYC).", "Our DFT code, r²SCAN DFPT Γ-point phonons, permittivity and Born charges with their ground state (8 atoms, 5×5×5 k-mesh, further k-points of its own for the field's response): 34 s on 16 vCPUs (AMD EPYC).", "pydefect, finite-size charge corrections, 26 runs: 1 to 5 s each on 4 vCPUs (AMD EPYC), summing to 59 s.", "Its runs, timed or not, include those on the perfect crystal, and the semilocal search for the defect's structures."]}}